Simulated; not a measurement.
{"formula": "Ba3In4O9", "space_group": "R32", "property": "surface energy and band edges", "of": {"face": "(0 2 -2 7)", "terminations": ["Ba2In2O4 (out of Ba3In4O7), with O at 0.31 Å beneath it as cut", "BaIn2O3 (out of Ba3In4O7), with O at 0.29 Å beneath it as cut"]}, "method": {"name": "r²SCAN on a slab, with HSE06 for the band edges that are marked so", "program": "dft", "known_error": "In our tests on ten faces, ionisation energies were on average 0.4 eV off in HSE06 and 0.8 in r²SCAN, and up to 1.1 and 1.7 too low (MgO), and seven faces' affinities 0.3 and 0.4 eV off on average, and up to 0.9 and 1.2; the surface energy is untested."}, "notes": ["The band edges are the crystal's own, and leave out the face's states in the gap, which either side may hold.", "The cut isn't flat, but goes round some atoms.", "The cut breaks 18.4 Ba–O (2.72 to 3.23 Å) and 7.5 In–O (2.13 to 2.15 Å) bonds per nm², for the two new faces together.", "The slab's two sides differ, so its energy and stress are their means, and any pair of numbers is in the order of the terminations.", "The slab is bare and stoichiometric. A learned potential (PET-OMat) chose its cut and starting positions, from which r²SCAN relaxed it, with its middle held. A reconstruction may have been missed.", "The remaining notes are on the crystal's structure and ground state.", "The gap of an oxide of Zn, Cd, In or tetravalent Sn in r²SCAN is often half the real one."], "caution": "Some of these results are doubtful; see the notes after them.", "structure": {"cell": {"a": 5.91, "c": 24.476}, "sites": [["Ba", "3a", 0, 0, 0], ["Ba", "6c", 0, 0, 0.4196], ["In", "6c", 0, 0, 0.1593], ["In", "6c", 0, 0, 0.2822], ["O", "9d", 0.4595, 0, 0], ["O", "18f", 0.0129, 0.5396, 0.4434]], "relaxed_in": "r²SCAN", "starting_structure": "a calculated one, made by putting other elements into a structure from the Materials Project or the Crystallography Open Database and relaxing it with the learned potential PET-OMat", "slab": {"atoms": 128, "thickness_A": 16.5, "surface_cell": {"a": 5.91, "b": 20.44, "gamma": 81.7}}}, "values": {"mean_surface_energy_J_per_m2": 0.9, "ionisation_energy_eV": [4.94, 4.88], "electron_affinity_eV": [2.68, 2.62], "ionisation_energy_hse06_eV": [5.54, 5.46], "electron_affinity_hse06_eV": [2.45, 2.38], "filled_surface_states_above_valence_top_eV": 0.2, "empty_surface_states_below_conduction_bottom_eV": 0.2, "mean_tensile_surface_stress_averaged_over_directions_N_per_m": 0.9, "outer_atoms_move_out_from_slab_middle_A": [{"O": {"least": -0.05, "greatest": 0.12}, "Ba": {"least": -0.24, "greatest": 0.12}, "In": {"least": -0.1, "greatest": 0.05}}, {"In": {"least": -0.19, "greatest": -0.06}, "O": {"least": 0.01, "greatest": 0.19}, "Ba": -0.08}]}, "ground_state": {"method": "r²SCAN", "program": "dft", "energy_above_hull_meV_per_atom": 18, "magnetic_order": "none"}, "notes_on_the_results": {"notes": ["Relaxing moves O atoms by up to 1.0 Å, so the values are of a face that has rearranged, and may no longer end as it was cut."]}, "run_times": {"this_property": ["The learned potential PET-OMat, first guess at the structure, which DFT may not use (16 atoms): 7 s on 4 vCPUs (AMD EPYC).", "The learned potential PET-OMat, screening and relaxations of candidate slabs, 4 runs: from 1.9 min (at most 128 atoms, 1 face) to 11 min (at most 128 atoms, 14 faces) on 16 vCPUs, summing to 18 min.", "r²SCAN single point, 13 runs (cell with vacuum): from 22 s (48 atoms, 9 k-points) to 3.7 min (160 atoms, 8 k-points) on 16 vCPUs, summing to 15 min.", "r²SCAN single point, 5 runs: from 24 s (16 atoms, 72 k-points) to 60 s (48 atoms, 12 k-points, cell with vacuum) on 4 vCPUs, summing to 3.4 min.", "r²SCAN relaxation in a fixed cell (48 atoms, 6 k-points, cell with vacuum, 7 steps): 5 s on one H100 GPU.", "r²SCAN relaxation in a fixed cell, 7 runs (cell with vacuum): from 33 s (48 atoms, 9 k-points, 6 steps) to 3.1 min (160 atoms, 3 k-points, 9 steps) on 16 vCPUs (AMD EPYC), summing to 10 min.", "r²SCAN single point with band energies, 4 runs (cell with vacuum): from 2.3 min (64 atoms, 16 k-points, bands at 26 k-points) to 8.7 min (160 atoms, 8 k-points, bands at 18 k-points) on 16 vCPUs (AMD EPYC), summing to 18 min.", "r²SCAN single point with band energies, 2 runs (16 atoms, bands at 1 k-point): 10 s (36 k-points) and 12 s (49 k-points) on 4 vCPUs (AMD EPYC).", "HSE06 single point with band energies (16 atoms, 49 k-points, bands at 2 k-points): 26 s on 16 vCPUs (AMD EPYC).", "HSE06 single point, 3 runs (cell with vacuum): from 18 min (48 atoms, 6 k-points) to 52 min (80 atoms, 3 k-points) on 16 vCPUs (AMD EPYC), summing to 1.8 h.", "HSE06 single point (96 atoms, 3 k-points, cell with vacuum): 95 min on 32 vCPUs (AMD EPYC).", "Together these used 97 vCPU-hours and 5 s of an H100.", "These runs were for 4 cuts of its faces together."]}}